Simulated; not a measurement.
{"formula": "C6H12O", "space_group": "Pc", "property": "spin–orbit splittings at the band edges", "method": {"name": "r²SCAN with spin–orbit coupling", "program": "dft", "known_error": "In our tests on 11 semiconductors with no atom heavier than tellurium, r²SCAN's split-off energies were typically 5% under the measured ones (in Carrier and Wei, arXiv:cond-mat/0403409), while its gaps are usually too narrow, and its spin splittings have had only one test against measurement (Sakano et al., arXiv:1205.3005)."}, "notes": ["The bands, and so the gap, were made self-consistent with spin–orbit coupling, with no atom moved.", "Coordinates of k are in the reciprocal axes of the conventional cell.", "The remaining notes are on the crystal's structure and ground state.", "In a crystal of molecules, the gap in r²SCAN+rVV10 was typically 35 to 45% narrower than by G₀W₀ in our tests."], "values": {"r²SCAN_gap_without_the_coupling_eV": 6.03, "r²SCAN_gap_with_the_coupling_eV": 6.03, "valence_top_at": "near k = (0, 0.33, 0)", "conduction_bottom_at": "near k = (0.46, 0, −0.08)", "valence_spin_splitting_meV": 0, "conduction_spin_splitting_meV": 0, "conduction_spin_splitting_coefficient_α_eV_Å": "under 0.05"}, "structure": {"cell": {"a": 11.876, "b": 6.284, "c": 7.939, "beta": 107.72}, "sites": [["C", "2a", 0, 0.0188, 0], ["C", "2a", 0.0486, 0.4032, 0.0826], ["C", "2a", 0.0838, 0.2037, 0.001], ["C", "2a", 0.3012, 0.2051, 0.4734], ["C", "2a", 0.3368, 0.4035, 0.391], ["C", "2a", 0.383, 0.0181, 0.4716], ["C", "2a", 0.4665, 0.4591, 0.4797], ["C", "2a", 0.5128, 0.075, 0.5584], ["C", "2a", 0.5465, 0.2715, 0.4729], ["C", "2a", 0.8379, 0.2757, 0.9951], ["C", "2a", 0.8711, 0.0789, 0.9103], ["C", "2a", 0.9197, 0.4614, 0.9912], ["H", "2a", 0.0109, 0.0291, 0.6369], ["H", "2a", 0.0234, 0.1203, 0.4348], ["H", "2a", 0.0611, 0.375, 0.2237], ["H", "2a", 0.0822, 0.2397, 0.8649], ["H", "2a", 0.1065, 0.4635, 0.5761], ["H", "2a", 0.1746, 0.1581, 0.0729], ["H", "2a", 0.2097, 0.1619, 0.4035], ["H", "2a", 0.28, 0.462, 0.8989], ["H", "2a", 0.3047, 0.2413, 0.6102], ["H", "2a", 0.3228, 0.3753, 0.2495], ["H", "2a", 0.3594, 0.1205, 0.0372], ["H", "2a", 0.3702, 0.0295, 0.8341], ["H", "2a", 0.4804, 0.4998, 0.6191], ["H", "2a", 0.4925, 0.4016, 0.9176], ["H", "2a", 0.5289, 0.1088, 0.6994], ["H", "2a", 0.5377, 0.2357, 0.3341], ["H", "2a", 0.571, 0.0568, 0.0493], ["H", "2a", 0.6845, 0.3307, 0.6824], ["H", "2a", 0.6981, 0.4574, 0.96], ["H", "2a", 0.8116, 0.0517, 0.4172], ["H", "2a", 0.8453, 0.2389, 0.1338], ["H", "2a", 0.8571, 0.113, 0.7698], ["H", "2a", 0.8936, 0.3987, 0.5525], ["H", "2a", 0.9074, 0.5021, 0.8523], ["O", "2a", 0.6683, 0.3235, 0.5524], ["O", "2a", 0.7176, 0.327, 0.9039]], "relaxed_in": "r²SCAN+rVV10", "starting_structure": "a measured one, of the deuterated compound, from the Crystallography Open Database"}, "ground_state": {"method": "r²SCAN+rVV10", "program": "dft", "energy_above_hull_meV_per_atom": 66, "magnetic_order": "none"}, "notes_on_the_results": {"notes": ["Without the coupling, neither edge is a threefold level that lies clear of the other bands, so no split-off energy is given.", "Spins at the valence edge: the band's two branches lie within 1 meV of each other. The edge lies 0.167 Å⁻¹ from the zone-boundary point k = (0, 0.5, 0), where time reversal makes them meet, and 4.0 meV higher than the band there. That is more than the splitting, so the edge has been moved by something else, and no linear coefficient describes it.", "Spins at the conduction edge: the band's two branches lie within 1 meV of each other. Near the zone-boundary point k = (0.5, 0, 0) they have no splitting that is linear in k, or one with a coefficient under 0.05 eV Å."]}, "run_times": {"this_property": ["r²SCAN single point (76 atoms, 18 k-points): 19 s on 16 vCPUs (Intel Xeon).", "r²SCAN single point (76 atoms, 72 k-points): 3 s on one H100 GPU.", "r²SCAN single point with band energies, 5 runs (76 atoms, 18 k-points): from 19 s (bands at 15 k-points) to 33 s (bands at 57 k-points) on 16 vCPUs, summing to 1.9 min.", "r²SCAN+SOC single point with band energies (76 atoms, 18 k-points, with a search for the band edges over many further k-points): 1.7 min on 16 vCPUs (AMD EPYC).", "Together these used 63 vCPU-minutes and 3 s of an H100."]}}